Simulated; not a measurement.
{"formula": "SrNb2O6", "space_group": "Pbam", "property": "electronic permittivity and Born charges", "method": {"name": "HSE06 perturbation theory, with the ions held, on the structure from r²SCAN", "program": "dft", "known_error": "In our tests of HSE06 on 19 crystals without moments, the electronic permittivity was typically 2% from the measured one, and at worst 35% too low."}, "notes": ["The indices and the reflectance, at normal incidence, hold well below the gap and above the vibrations, and the polarisability is by Clausius and Mossotti's relation. A single permittivity is a mean over directions, and the single index and the reflectance follow from the mean electronic permittivity. The principal indices are listed lowest first, and the birefringence is their spread.", "Tensors have x along a and y in the plane of a and b, and a Born tensor is that of the atom at its site's listed position, with a row for each direction of the field. An element's sites are numbered in the structure's order.", "The structure's stability wasn't tested in HSE06.", "The remaining notes are on the crystal's structure and ground state.", "In a wide-gap oxide of Ti, V, Nb, Ta, Mo or W, the gap in r²SCAN is typically 0 to 15% below the measured edge of absorption, by our tests."], "values": {"electronic_permittivity": 4.4, "refractive_index": 2.1, "principal_refractive_indices": [1.98, 2.076, 2.23], "birefringence": 0.251, "reflectance_below_the_gap": 0.126, "electronic_polarisability_Å3_per_formula_unit": 15.3, "electronic_permittivity_tensor": [[3.92, 0, 0], [0, 4.31, 0], [0, 0, 4.97]], "born_charges_e": [{"site": "Sr", "mean": 2.83, "tensor": [[3.21, -0.24, 0], [-0.1, 2.65, 0], [0, 0, 2.62]]}, {"site": "Nb", "mean": 6.77, "tensor": [[5.23, 0.32, 0], [-1.02, 6.66, 0], [0, 0, 8.43]]}, {"site": "O1", "mean": -3.09, "tensor": [[-1.36, -0.11, 0], [0.09, -1.24, 0], [0, 0, -6.67]]}, {"site": "O2", "mean": -2.64, "tensor": [[-3.06, -1.58, 0], [-1.83, -3.4, 0], [0, 0, -1.45]]}, {"site": "O3", "mean": -2.46, "tensor": [[-2.42, 0.45, 0], [1.01, -3.34, 0], [0, 0, -1.62]]}]}, "structure": {"cell": {"a": 5.862, "b": 10.669, "c": 3.847}, "sites": [["Sr", "2a", 0, 0, 0], ["Nb", "4h", 0.0452, 0.3519, 0.5], ["O", "4g", 0.1023, 0.3606, 0], ["O", "4h", 0.1031, 0.8024, 0.5], ["O", "4h", 0.2102, 0.54, 0.5]], "relaxed_in": "r²SCAN", "starting_structure": "a guess, made by putting other elements into another crystal's structure, and relaxing or resizing it with learned potentials"}, "ground_state": {"method": "r²SCAN", "program": "dft", "energy_above_hull_meV_per_atom": 22, "magnetic_order": "none"}, "notes_on_the_results": {"notes": ["The remaining notes are on the crystal's structure and ground state.", "The crystal lies 22 meV per atom above another structure of this formula, a measured one (COD 1530911) in space group P2_1/c."]}, "run_times": {"this_property": ["HSE06 single point (18 atoms, 12 k-points): 9 s on 16 vCPUs (AMD EPYC).", "HSE06 DFPT permittivity and Born charges with their ground state (18 atoms, 12 k-points, further k-points of its own for the field's response): 76 s on 16 vCPUs (AMD EPYC).", "Together these used 23 vCPU-minutes."]}}